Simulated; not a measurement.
{"material": "amorphous SiO₂/largely crystalline HfO₂ with an oxide layer of 75% Sn and 25% Al", "family": "dipole layers between amorphous silica and largely crystalline hafnia", "design": {"dopant": "Sn", "codopant": "Al", "share": 25}, "added_cations_1e14_per_cm2": {"Al": 1.81, "Sn": 5.44}, "method": "Learned potentials made this structure. NEP89 quenched the two films, and PET-MAD relaxed them, and then, with every mass set to 25 u, melted the middle of the stack at 5000 K, held it at 3200 K for 4.5 ps, cooled it to 1400 K in 9 ps and then to 100 K, and relaxed it. r²SCAN at 500 eV (PAW, Γ point, dipole correction) then relaxed it for up to 12 steps, towards 0.12 eV/Å. Atoms tagged 0 stayed where the potentials put them, and those tagged 2 moved as one body. The undoped stacks' and crystalline oxides' values were calculated beforehand in the DFT code, with the same PAW files. A threshold shift is the vacuum step of a blank, which is the same stack with a layer of HfO₂, less this stack's.", "check_against_measurements": "This method missed its check: for six elements, differences between mean shifts were 0.32 V off, where 0.25 was allowed and predicting no change gives 0.44. That supports a large change's direction, and not its size. The other quantities are unchecked. Measured with Al alone, in other stacks: +40 mV for each 10¹⁴/cm² (Suarez-Segovia et al., IEEE Electron Device Letters), and +0.12 V for 0.56 nm of its oxide (Zheng et al., IEEE Transactions on Electron Devices, 2022). No measured shift was compared for Sn.", "limits": "There is no silicon channel, gate metal or fixed charge, and the layer was put at the interface by hand. The potentials have no explicit long-range electrostatics. PET-MAD's energies favour large dipoles more than r²SCAN's do, so it probably exaggerates differences between layers. The slab's free faces can set its gap. The melt's height is fixed by an assumed volume for each oxide, which the added thickness mostly repeats.", "note": "This is one small glass. Its step scatters from glass to glass by 0.6 to 1.2 V, depending on the layer, so only the mean of many is a prediction. A state's shares are as the DFT code divides it among the atoms, and another division would give other shares.", "zero_of_the_shifts": "The blank only adds HfO₂ to HfO₂, which should shift nothing, yet its vacuum step lies 0.26 ± 0.05 V from that of the stack with no layer, for an unknown cause. So the zero of these shifts is unsure by about that much, and those from the blank were mostly more negative than the measured ones.", "threshold_shift_of_all_cells_V": {"mean": 0.015, "standard_error": 0.067, "cells": 117, "mean_from_the_stack_with_no_layer": 0.282}, "r2SCAN": {"vacuum_step_hafnia_less_silica_eV": -1.887, "slab_gap_eV": 2.645, "highest_filled_state_shares": {"O": 0.92, "Si": 0.0, "Hf": 0.07, "Sn": 0.0, "Al": 0.0}, "lowest_empty_state_shares": {"O": 0.58, "Si": 0.02, "Hf": 0.03, "Sn": 0.37, "Al": 0.01}, "threshold_shift_V": 0.717, "largest_force_left_eV_per_angstrom": 0.081, "dopants": {"Al": {"effective_coordination_number": 3.92, "oxygen_bond_angstrom": 1.747, "share_of_its_oxygens_on_Si": 0.38, "share_of_its_oxygens_on_Hf": 0.38}, "Sn": {"effective_coordination_number": 4.38, "oxygen_bond_angstrom": 1.998, "share_of_its_oxygens_on_Si": 0.27, "share_of_its_oxygens_on_Hf": 0.55}}, "Si_O_Si_bridges": 44, "oxygens_on_one_Si": 8, "O_O_bonds": 0}, "structure_from_the_learned_potentials": {"cell_angstrom": [10.5, 10.5, 29.0], "elements": "O O O O O Si Si O O O O O O O Si O O Si O O O Si Si Si Si O O Si O O O Si O Si O O O O O O O Si O O O Si O Si O O Si Si O O Si O Si O O Si Si O O O Si O Si O O Si O Si Hf Hf Hf Hf Hf O O O O Hf O O Hf O Hf Hf Hf O O O O Hf O Hf O O O O O O O O O O O O O O O Hf Hf O Hf O Hf O O O Hf O Hf O O O O Hf O Hf O Hf Hf Hf O O O O O O O O O Hf O Sn O Sn O O O O Al Al O O Sn O O O O Sn O Sn Sn O O", "tags": "11101111001111100001111010001011000001101101100001000001001011000110000121212121212221212211122211122221221121121221221211112211111121221221221111111111111111111111111", "positions_angstrom": [[8.619, 4.82, 18.258], [2.464, 8.59, 10.908], [2.202, 4.423, 10.043], [6.349, 4.383, 5.831], [6.954, 8.904, 9.462], [2.958, 7.418, 11.908], [1.765, 4.668, 11.586], [4.518, 7.169, 11.49], [3.03, 7.819, 6.184], [0.044, 4.913, 8.562], [10.468, 0.21, 10.123], [8.068, 3.937, 12.004], [9.667, 1.835, 12.084], [5.769, 4.966, 11.443], [1.919, 7.158, 14.832], [4.617, 9.996, 6.352], [5.6, 1.878, 5.838], [1.66, 4.864, 8.618], [2.139, 3.711, 7.586], [8.455, 9.285, 15.245], [7.253, 7.218, 11.461], [6.566, 3.567, 11.505], [2.511, 9.234, 9.431], [7.954, 4.515, 6.096], [5.891, 6.463, 10.92], [3.749, 8.804, 8.533], [10.024, 2.492, 7.517], [2.183, 3.877, 5.965], [6.591, 2.897, 10.004], [4.959, 3.397, 7.911], [0.855, 10.402, 12.749], [9.465, 3.335, 11.506], [3.728, 3.622, 5.535], [8.817, 10.15, 6.232], [9.662, 0.844, 5.5], [1.021, 2.878, 5.37], [1.15, 9.013, 8.53], [2.854, 4.022, 12.558], [6.145, 6.48, 9.305], [2.187, 6.271, 8.023], [1.86, 6.278, 11.691], [3.068, 1.335, 10.819], [5.723, 0.973, 8.31], [9.356, 8.506, 10.045], [2.766, 0.29, 9.648], [6.803, 7.678, 8.383], [1.872, 5.429, 5.557], [10.202, 9.527, 9.014], [5.679, 7.827, 7.214], [3.665, 0.698, 12.213], [5.149, 3.364, 6.283], [10.038, 2.383, 5.89], [9.385, 9.998, 7.733], [8.171, 4.303, 7.711], [5.798, 0.552, 6.728], [4.138, 2.318, 10.15], [9.48, 3.697, 8.459], [8.848, 3.365, 5.35], [1.607, 1.916, 11.201], [4.233, 8.568, 7.019], [7.89, 8.588, 10.792], [9.305, 3.11, 9.912], [7.244, 10.468, 6.349], [8.555, 5.945, 5.579], [9.135, 7.288, 6.299], [0.195, 4.321, 11.847], [5.365, 2.371, 9.093], [8.223, 7.359, 7.658], [0.26, 7.228, 6.476], [1.817, 6.752, 6.512], [8.934, 8.699, 5.497], [0.36, 0.895, 11.539], [1.093, 1.447, 23.214], [5.187, 4.909, 19.472], [3.687, 3.197, 22.129], [0.054, 8.327, 19.51], [8.936, 6.697, 22.106], [1.199, 6.652, 19.952], [2.571, 4.946, 21.834], [6.947, 8.458, 18.027], [7.816, 4.948, 21.821], [2.648, 3.06, 18.2], [5.058, 3.201, 23.603], [7.5, 10.191, 23.639], [6.352, 1.445, 23.225], [9.153, 1.418, 18.018], [3.688, 6.699, 22.126], [7.863, 2.999, 17.451], [8.934, 10.197, 22.105], [2.244, 3.195, 23.65], [6.045, 5.806, 17.164], [3.597, 4.945, 18.192], [9.289, 3.48, 16.077], [6.353, 4.947, 23.223], [10.302, 3.197, 23.581], [1.097, 4.944, 23.216], [1.094, 3.469, 19.384], [4.356, 4.802, 14.838], [1.702, 1.134, 18.579], [5.097, 1.453, 21.644], [5.098, 8.447, 21.642], [7.501, 6.697, 23.637], [2.243, 6.697, 23.643], [4.675, 10.012, 16.542], [7.817, 8.446, 21.818], [10.345, 1.45, 21.624], [6.553, 2.884, 16.041], [9.497, 10.185, 19.946], [10.345, 8.451, 21.626], [1.304, 5.591, 14.658], [2.024, 10.411, 15.964], [6.354, 8.444, 23.221], [10.274, 5.028, 19.521], [7.501, 3.198, 23.639], [1.096, 8.448, 23.214], [3.936, 6.691, 20.057], [3.686, 10.2, 22.126], [5.057, 10.2, 23.598], [4.131, 1.703, 17.727], [2.242, 10.198, 23.647], [5.375, 1.265, 16.049], [9.126, 6.854, 19.796], [5.371, 1.422, 19.48], [4.049, 10.273, 19.763], [10.304, 6.698, 23.58], [5.057, 6.699, 23.602], [6.376, 3.296, 19.058], [5.43, 8.403, 19.535], [2.779, 7.705, 13.538], [2.608, 6.791, 18.443], [5.891, 2.586, 12.538], [10.481, 1.652, 19.513], [8.934, 3.198, 22.106], [3.051, 10.102, 17.686], [2.569, 1.449, 21.831], [10.345, 4.945, 21.628], [4.086, 8.194, 18.106], [2.572, 8.451, 21.833], [5.095, 4.952, 21.643], [1.661, 8.689, 18.397], [10.301, 10.203, 23.58], [7.816, 1.446, 21.828], [9.02, 6.578, 16.268], [8.032, 10.158, 18.399], [5.96, 0.324, 14.193], [0.007, 4.939, 16.133], [6.668, 1.03, 17.748], [7.746, 6.598, 17.977], [9.529, 8.79, 17.745], [5.919, 7.617, 14.406], [3.878, 1.882, 14.613], [1.89, 3.66, 16.456], [9.622, 8.247, 16.021], [4.928, 1.392, 13.187], [0.757, 5.766, 17.77], [6.439, 6.526, 19.631], [7.045, 9.161, 13.922], [1.207, 2.523, 14.168], [9.234, 3.197, 20.062], [6.636, 10.21, 19.888], [0.663, 8.036, 15.251], [2.695, 3.804, 14.53], [3.965, 3.085, 19.992], [1.891, 0.726, 14.232], [4.955, 6.445, 15.65], [3.014, 7.037, 16.08], [7.759, 9.579, 12.09]]}, "structure_after_r2SCAN": {"cell_angstrom": [10.5, 10.5, 29.0], "elements": "O O O O O Si Si O O O O O O O Si O O Si O O O Si Si Si Si O O Si O O O Si O Si O O O O O O O Si O O O Si O Si O O Si Si O O Si O Si O O Si Si O O O Si O Si O O Si O Si Hf Hf Hf Hf Hf O O O O Hf O O Hf O Hf Hf Hf O O O O Hf O Hf O O O O O O O O O O O O O O O Hf Hf O Hf O Hf O O O Hf O Hf O O O O Hf O Hf O Hf Hf Hf O O O O O O O O O Hf O Sn O Sn O O O O Al Al O O Sn O O O O Sn O Sn Sn O O", "tags": "11101111001111100001111010001011000001101101100001000001001011000110000121212121212221212211122211122221221121121221221211112211111121221221221111111111111111111111111", "positions_angstrom": [[9.173, 5.055, 17.932], [2.514, 8.666, 10.874], [2.24, 4.441, 10.027], [6.349, 4.383, 5.831], [6.972, 8.89, 9.472], [3.098, 7.488, 11.8], [1.861, 4.731, 11.571], [4.625, 7.224, 11.338], [3.03, 7.819, 6.184], [0.044, 4.913, 8.562], [10.427, 0.234, 10.106], [8.163, 4.06, 11.923], [9.72, 1.906, 12.111], [5.811, 4.959, 11.41], [2.246, 7.343, 14.672], [4.617, 9.996, 6.352], [5.6, 1.878, 5.838], [1.66, 4.864, 8.618], [2.139, 3.711, 7.586], [8.75, 9.553, 15.128], [7.341, 7.178, 11.415], [6.692, 3.613, 11.398], [2.514, 9.282, 9.393], [7.954, 4.515, 6.096], [5.975, 6.445, 10.867], [3.749, 8.804, 8.533], [10.024, 2.492, 7.517], [2.183, 3.877, 5.965], [6.681, 2.971, 9.888], [4.959, 3.397, 7.911], [0.864, 10.402, 12.672], [9.561, 3.402, 11.504], [3.728, 3.622, 5.535], [8.817, 10.15, 6.232], [9.662, 0.844, 5.5], [1.021, 2.878, 5.37], [1.15, 9.013, 8.53], [3.004, 4.05, 12.45], [6.212, 6.432, 9.26], [2.187, 6.271, 8.023], [1.996, 6.338, 11.678], [3.076, 1.375, 10.78], [5.723, 0.973, 8.31], [9.41, 8.46, 10.007], [2.78, 0.342, 9.6], [6.803, 7.678, 8.383], [1.872, 5.429, 5.557], [10.202, 9.527, 9.014], [5.679, 7.827, 7.214], [3.65, 0.764, 12.252], [5.149, 3.364, 6.283], [10.038, 2.383, 5.89], [9.385, 9.998, 7.733], [8.171, 4.303, 7.711], [5.798, 0.552, 6.728], [4.233, 2.301, 10.189], [9.48, 3.697, 8.459], [8.848, 3.365, 5.35], [1.616, 1.935, 11.16], [4.233, 8.568, 7.019], [7.96, 8.55, 10.758], [9.396, 3.106, 9.923], [7.244, 10.468, 6.349], [8.555, 5.945, 5.579], [9.135, 7.288, 6.299], [0.299, 4.375, 11.865], [5.415, 2.386, 9.075], [8.223, 7.359, 7.658], [0.26, 7.228, 6.476], [1.817, 6.752, 6.512], [8.934, 8.699, 5.497], [0.35, 0.925, 11.505], [1.644, 1.711, 22.905], [5.703, 5.184, 19.147], [4.238, 3.462, 21.82], [0.562, 8.579, 19.219], [9.486, 6.961, 21.797], [1.692, 6.891, 19.692], [3.122, 5.21, 21.525], [7.493, 8.681, 17.781], [8.367, 5.212, 21.512], [3.151, 3.312, 17.945], [5.609, 3.466, 23.294], [8.051, 10.456, 23.33], [6.903, 1.71, 22.916], [9.72, 1.665, 17.686], [4.239, 6.963, 21.818], [8.372, 3.229, 17.156], [9.484, 10.461, 21.796], [2.795, 3.459, 23.342], [6.507, 5.937, 17.042], [4.093, 5.206, 17.858], [9.705, 3.733, 15.714], [6.904, 5.211, 22.914], [10.853, 3.461, 23.272], [1.648, 5.209, 22.907], [1.624, 3.716, 19.139], [4.64, 4.969, 14.638], [2.237, 1.379, 18.271], [5.648, 1.718, 21.335], [5.649, 8.712, 21.334], [8.052, 6.961, 23.328], [2.794, 6.962, 23.334], [5.399, 10.301, 16.57], [8.368, 8.711, 21.51], [10.895, 1.715, 21.316], [7.035, 3.154, 15.758], [10.009, 10.449, 19.641], [10.896, 8.715, 21.317], [1.618, 5.81, 14.464], [2.727, 10.419, 15.634], [6.905, 8.709, 22.912], [10.803, 5.266, 19.239], [8.052, 3.462, 23.33], [1.647, 8.712, 22.905], [4.449, 6.94, 19.753], [4.237, 10.464, 21.817], [5.608, 10.464, 23.289], [4.653, 2.006, 17.458], [2.793, 10.462, 23.338], [5.871, 1.554, 15.804], [9.635, 7.094, 19.498], [5.918, 1.702, 19.172], [4.575, 10.505, 19.482], [10.854, 6.962, 23.272], [5.608, 6.963, 23.294], [6.908, 3.561, 18.797], [5.939, 8.684, 19.214], [3.086, 7.89, 13.388], [3.078, 7.027, 18.179], [6.111, 2.516, 12.358], [11.009, 1.893, 19.2], [9.485, 3.462, 21.797], [3.611, 10.323, 17.438], [3.12, 1.714, 21.522], [10.896, 5.21, 21.319], [4.607, 8.354, 17.767], [3.123, 8.715, 21.524], [5.646, 5.216, 21.334], [2.21, 8.954, 18.199], [10.852, 10.467, 23.271], [8.367, 1.711, 21.519], [9.393, 6.847, 16.016], [8.553, 10.424, 18.078], [6.154, 0.376, 14.014], [0.337, 5.234, 15.917], [7.245, 1.367, 17.477], [8.228, 6.814, 17.767], [10.064, 9.062, 17.467], [6.257, 7.683, 14.382], [4.31, 2.13, 14.512], [2.25, 3.889, 16.276], [9.993, 8.505, 15.777], [5.087, 1.426, 13.061], [1.19, 6.073, 17.498], [6.958, 6.794, 19.41], [7.283, 9.258, 13.89], [1.556, 2.482, 14.124], [9.753, 3.436, 19.744], [7.158, 10.487, 19.562], [1.022, 8.304, 15.012], [3.035, 3.827, 14.404], [4.495, 3.371, 19.693], [2.141, 0.675, 13.967], [5.269, 6.505, 15.592], [3.339, 7.21, 15.91], [7.913, 9.561, 12.032]]}, "run_times": ["melt and quench of 2 cells with the learned potential PET-MAD, 64 runs (167 atoms): 3,048 to 6,376 s each on 4 vCPUs (AMD EPYC, Intel Xeon).", "r²SCAN relaxation, 128 runs (167 atoms): 121 to 1,069 s each on 16 vCPUs (AMD EPYC, Intel Xeon).", "HSE06 single point, 2 runs (167 atoms): 649 to 962 s each on 16 vCPUs (Intel Xeon)."]}